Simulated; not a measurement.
{"formula": "Pb2SnSe3", "space_group": "Immm", "property": "refractive index and optical absorption", "method": {"name": "r²SCAN+rVV10 by independent particles, moved to HSE06's gap, without excitons, local fields, phonons or spin–orbit coupling", "program": "dft"}, "notes": ["Coordinates of k are in the reciprocal axes of the conventional cell.", "The remaining notes are on the crystal's structure and ground state.", "The ground state's two gaps alone don't show whether spin–orbit coupling has inverted the bands.", "Without spin–orbit coupling, the gap in r²SCAN+rVV10 of a compound of Pb, Bi or Po can be far wider than the real one, as it is in PbTe and Bi₂Te₃."], "caution": "Some of these results are doubtful; see the notes after them.", "structure": {"cell": {"a": 4.306, "b": 6.093, "c": 12.928}, "sites": [["Pb", "4i", 0, 0, 0.3323], ["Sn", "2a", 0, 0, 0], ["Se", "2d", 0.5, 0, 0.5], ["Se", "4j", 0.5, 0, 0.1617]], "relaxed_in": "r²SCAN+rVV10", "starting_structure": "a calculated one from the Alexandria database"}, "values": {"refractive_index_at_589_nm": null, "onset_of_direct_absorption_at_1_per_μm_eV": null}, "ground_state": {"method": "r²SCAN+rVV10", "program": "dft", "energy_above_hull_meV_per_atom": 19, "magnetic_order": "none"}, "notes_on_the_results": {"notes": ["The unshifted direct gap is under 0.15 eV. The dipoles grow as one over that gap, and a shift doesn't shrink them, so the absorption near the edge can be far too high. So none of the figures in these notes is given as a value.", "Optical spectrum by independent particles, in the DFT code with r²SCAN+rVV10, without excitons, local fields, phonons or spin–orbit coupling. Every transition is moved up by 0.15 eV, which makes the least direct gap 0.24 eV, as in HSE06. That is also its band gap.", "The transition across r²SCAN+rVV10's least direct gap, at the zone-boundary point k = (0.5, 0.5, 0), is weak: its Kane energy 2|p|²/m is 0.90 eV, as a mean over polarisations (1.7 along a, 0.94 along b and 0.00 along c). The first one at that point whose mean Kane energy is 1 eV or more lies 1.15 eV higher.", "Averaged over polarisations, absorption reaches 1 per μm (10⁴ cm⁻¹) at 0.34 eV, which is 0.10 eV above the band gap of 0.24 eV, and 10 per μm at 1.34 eV. At 589 nm (2.10 eV) it is 41 per μm.", "The polarisations' onsets lie close together: their spread, from where one reaches 1 per μm to where all do, is 0.07 eV.", "Up to 7 eV, the mean ε₂, smoothed by 0.1 eV, has a peak of 37 at 2.8 eV.", "With the ions held, the mean permittivity is 23.15 in the static limit, for a long-wave index of 4.81 and a birefringence of 0.062. At 589 nm the mean refractive index is 5.30 (5.42 along a, 5.04 along b and 5.45 along c), with a birefringence of 0.409. That photon's energy lies above the direct gap, so the index there is the real part of a complex one, and can change fast with the wavelength. The mean index rises by 0.2314 from 656 to 486 nm, for an Abbe number of 18.6, which doesn't count, since the crystal absorbs at or near those wavelengths.", "Sunlight (AM1.5G) offers 69.0 mA/cm² above the band gap of 0.24 eV, of which a film 500 nm thick on a mirror, with no reflection at its front, absorbs 66.7. With only the radiative loss of a perfect absorber with that gap, the film's efficiency would be 2.5%.", "The shift exceeds the gap that it corrects, so the strength of the absorption near the edge is uncertain. With Pb, spin–orbit coupling could lower the edge by anything from almost nothing to about 1.2 eV, and no value from this spectrum is corrected for that. If p, d or f levels of Pb form a band edge, spin–orbit coupling mixes them, which can brighten a weak or forbidden transition, though not one that parity forbids."], "on_the_method": {"known_error": "Our tests don't cover a spectrum that fails its checks."}}, "run_times": {"this_property": ["HSE06 single point with band energies, 3 runs (6 atoms, 135 k-points): from 19 s (bands at 6 k-points) to 25 s (bands at 5 k-points) on 16 vCPUs, summing to 66 s.", "r²SCAN+rVV10 single point with independent-particle optics (6 atoms, 192 k-points, 96-point k-mesh for the optics, 76 bands, k·p interpolation between the k-points): 44 s on 4 vCPUs (Intel Xeon).", "r²SCAN+rVV10 single point with independent-particle optics (6 atoms, 192 k-points, 1 k-point for the optics, 9 empty bands): 30 s on 4 vCPUs (Intel Xeon).", "Together these used 23 vCPU-minutes."]}}